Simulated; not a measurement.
{"formula": "Sc2ZrAu3", "space_group": "P2/m", "property": "magnetic ground state among collinear orders", "method": {"name": "r²SCAN", "program": "dft", "known_error": "On metals with no moment on V to Ni or in an f shell in our tests, it told rightly whether a magnet has a net moment or is an antiferromagnet in 4 of 7, gave moments to 7 of 18 that have no magnetic order, and made weak magnets' moments several times too large. Its competing phases and elements may have used any of our builds. Put on one zero, their energies agreed within 0.13 meV per atom in nine of ten, but about one magnetic run in fifty ended in another state."}, "notes": ["The moments are spins alone, and a site's is that within a sphere whose radius is about 0.4 of its atom's shortest bond.", "A label such as Au1 counts that element's sites, in the structure's order.", "The values with spin–orbit coupling rest on a further run, with no atom moved and the spins started along c. All the others leave it out.", "The polarisation is averaged over about 0.1 eV.", "r²SCAN can give a metal moments that are too large, or that the real one lacks, and can choose the wrong order."], "caution": "Some of these results are doubtful; see the notes after them.", "values": {"magnetic_order": "ferromagnetic", "kind_of_order_is_decided_in_this_method": false, "net_moment_μB_per_formula_unit": 0.92, "magnetisation_T": 0.091, "site_moments_μB": {"Sc": 0.07, "Zr": 0.43, "Au1": 0.03}, "spin_polarisation_at_fermi_level_percent": 24, "with_spin_orbit": {"sizes_of_spin_moments_μB": {"Zr": 0.4}, "net_spin_moment_μB_per_formula_unit": 0.8}, "without_it_on_the_same_k_points": {"sizes_of_spin_moments_μB": {"Zr": 0.41}, "net_spin_moment_μB_per_formula_unit": 0.85}, "list_of_orders_from_another_structure_or_filling": [{"order": "spins opposed in none of the Zr–Zr pairs at 3.35 Å, none at 4.82 Å and all at 7.66 Å", "energy_meV_per_magnetic_atom": -7.9}, {"order": "spins opposed in none of the Zr–Zr pairs at 3.35 Å, all at 4.82 Å and half at 7.66 Å", "energy_meV_per_magnetic_atom": -7.5}, {"order": "spins opposed in none of the Zr–Zr pairs at 3.35 Å, half at 4.82 Å and 1/4 at 7.66 Å", "energy_meV_per_magnetic_atom": -4.7}, {"order": "spins opposed in none of the Zr–Zr pairs at 3.35 Å, half at 4.82 Å and 3/4 at 7.66 Å", "energy_meV_per_magnetic_atom": -4.4}, {"order": "parallel spins", "energy_meV_per_magnetic_atom": 0}]}, "structure": {"cell": {"a": 4.931, "b": 3.307, "c": 7.431, "beta": 105.12}, "sites": [["Sc", "2m", 0.2946, 0, 0.665], ["Zr", "1a", 0, 0, 0], ["Au", "1e", 0.5, 0.5, 0], ["Au", "2n", 0.2319, 0.5, 0.3362]], "relaxed_in": "r²SCAN", "starting_structure": "a calculated one from the Alexandria database"}, "ground_state": {"method": "r²SCAN", "program": "dft", "energy_above_hull_meV_per_atom": 45}, "notes_on_the_results": {"notes": ["By their coarse meshes of k-points, the list's energies can be several meV off.", "The runs in the list of orders had another structure, spin state or filling of the orbitals than the ground state, so their energies don't measure the coupling of its spins.", "The crystal's relaxation began in space group Cmmm with 6 atoms in the primitive cell, and didn't keep that symmetry.", "The magnetic order is undecided, since an order that lay near or below parallel spins in rougher runs has no final run on this structure. The values are for the lowest that has one.", "This is the lowest state found from 12 collinear starts. The list's distances and energies, per Zr, are from rougher runs with fewer k-points, on the structure to which parallel spins first relaxed. With the two compared states relaxed and with the full k-points, the best other state (spins opposed in half of the pairs at 3.35 Å, all at 4.82 Å and half at 7.66 Å) lies 10.3 meV per Zr higher. The list leaves out further states, from +1.2 up.", "Parallel spins gain 29 meV per Zr by a distortion that changes the crystal's symmetry, to which an opposed order led.", "Another order, which lay 7.9 meV per Zr below parallel spins in the rougher runs, has no final run on this state's structure. So their lead may be smaller."]}}